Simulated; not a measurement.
{"formula": "EuMoO4Cl", "space_group": "P-1", "property": "electric field gradients and quadrupole couplings", "method": {"name": "r²SCAN", "program": "dft", "known_error": "In our tests on 74 crystals, none a known magnet or with a U, 83 quadrupole couplings lay typically 10% from the measured ones, but small ones can be far off, and in four salts with nearly degenerate d orbitals Fe's Mössbauer splittings were mostly 1.6 to 3 times too large."}, "notes": ["The gradients are for atoms at rest. Vzz is the tensor's principal value of largest size. A coupling is the size of eQVzz/h, for the isotope's tabulated quadrupole moment Q (Stone, IAEA, INDC(NDS)-0833, 2021). A site's number counts its element's sites in the structure's order.", "Spin–orbit coupling is left out, which can move the gradients at and beside Eu. In our tests it moved some heavy elements' by next to nothing, and Bi's in Bi₂Se₃ by over half.", "The gradients are those of the magnetic state, whose order, uneven filling of the orbitals or slight distortion can give a site a gradient or an asymmetry that the structure's symmetry forbids. Where it makes a site's atoms differ, the largest is given. An NQR line leaves out the hyperfine field of that order, which would split it.", "The remaining notes are on the crystal's structure and ground state.", "r²SCAN puts Eu's filled 4f levels too high, which narrows the gap of a compound of divalent Eu or closes it, and its volume can be 5% too small. It also binds trivalent Eu too weakly, by about 0.6 eV for each Eu atom beyond its usual error, in our test against measurement.", "Beside the open 4f shell of trivalent Ce, Eu or Yb, the gap in r²SCAN usually opens at the 4f levels, and was 4 to 8 times too narrow in our tests on five oxides.", "r²SCAN can choose the wrong magnetic order, or give one to a crystal that really has none."], "caution": "Some of these results are doubtful; see the notes after them.", "values": {"sites": {"Eu": {"Vzz_1e21_V_per_m2": null}, "Mo": {"Vzz_1e21_V_per_m2": 6.3, "asymmetry": 0.1, "isotope": "95Mo", "quadrupole_coupling_size_MHz": 3.35, "highest_NQR_line_MHz": 1.0}, "O1": {"Vzz_1e21_V_per_m2": -3.12, "asymmetry": 0.78, "isotope": "17O", "quadrupole_coupling_size_MHz": 1.93, "highest_NQR_line_MHz": 0.53}, "O2": {"Vzz_1e21_V_per_m2": 2.28, "asymmetry": 0.84, "isotope": "17O", "quadrupole_coupling_size_MHz": 1.41, "highest_NQR_line_MHz": 0.382}, "O3": {"Vzz_1e21_V_per_m2": 2.65, "asymmetry": 0.65, "isotope": "17O", "quadrupole_coupling_size_MHz": 1.64, "highest_NQR_line_MHz": 0.459}, "O4": {"Vzz_1e21_V_per_m2": -3.1, "asymmetry": 0.84, "isotope": "17O", "quadrupole_coupling_size_MHz": 1.92, "highest_NQR_line_MHz": 0.521}, "Cl": {"Vzz_1e21_V_per_m2": -5.4, "asymmetry": 0.17, "Vzz_axis": "at 83° to its shortest bond (to Eu)", "isotope": "35Cl", "quadrupole_coupling_size_MHz": 10.7, "highest_NQR_line_MHz": 5.36}}}, "structure": {"cell": {"a": 6.309, "b": 6.467, "c": 6.926, "alpha": 75.81, "beta": 76.96, "gamma": 70.75}, "sites": [["Eu", "2i", 0.2285, 0.2211, 0.3782], ["Mo", "2i", 0.3692, 0.3586, 0.7641], ["O", "2i", 0.1134, 0.4937, 0.662], ["O", "2i", 0.3137, 0.2834, 0.0263], ["O", "2i", 0.4516, 0.4695, 0.3013], ["O", "2i", 0.4856, 0.1186, 0.6466], ["Cl", "2i", 0.0004, 0.9763, 0.2673]], "relaxed_in": "r²SCAN", "starting_structure": "a calculated one from the Materials Project"}, "ground_state": {"method": "r²SCAN", "program": "dft", "energy_above_hull_meV_per_atom": 0, "magnetic_order": "ferromagnetic", "kind_of_order_is_decided_in_this_method": false}, "notes_on_the_results": {"notes": ["In 10²¹ V/m², Vzz comes out as −7.18 (asymmetry 0.92) at Eu. That isn't given as a value, since the f shell isn't half full, and this calculation can't be relied on for which of its orbitals are filled.", "By Löwdin's projections, Cl's p orbital along the axis of Vzz holds 1.88 electrons, and the two across it 1.77 each on average. These counts move charge from anions to cations, so they compare only between sites with like neighbours, and to about 0.03 electron. In our tests an imbalance of under 0.2 electron followed the gradient poorly.", "Where the asymmetry is near 1, Vzz's sign and axis say little.", "The remaining notes are on the crystal's structure and ground state.", "The crystal's relaxation began in space group C2/m with 14 atoms in the primitive cell, and didn't keep that symmetry.", "Its Eu has a moment of about 6 μB, which marks it as trivalent, or nearly so. The real trivalent ion has no moment in its ground state, since its orbital moment, which is left out here, cancels its spin. r²SCAN also puts its one empty majority-spin 4f level at or just above the Fermi level, which closes any real gap or makes it far too narrow.", "The magnetic order is undecided, since the lowest states are too close to rank with confidence.", "The gap depends on the order: in r²SCAN and on the same k-points, another state, with opposed spins and no net moment, has a gap that is 0.07 eV wider."]}, "run_times": {"this_property": ["r²SCAN single point with electric field gradients (28 atoms, 80 k-points, spin-polarised): 2.8 min on 16 vCPUs (Intel Xeon).", "r²SCAN single point (28 atoms, 80 k-points, spin-polarised): 4.2 min on 16 vCPUs (Intel Xeon).", "Together these used 1.9 vCPU-hours."]}}